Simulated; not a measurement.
{"formula": "KNiCl3", "space_group": "P6_3cm", "property": "surface energy and band edges", "of": {"face": "(1 1 -2 0)", "termination": "KCl, with 2 Cl at 0.98 Å beneath it as cut"}, "method": {"name": "r²SCAN+U (U = 2.4 eV on Ni) on a slab, with HSE06 for the band edges that are marked so", "program": "dft", "known_error": "Magnets with a gap are untested, and on ten faces of other crystals ionisation energies were on average 0.8 eV too low in r²SCAN and 0.4 eV off in HSE06, and up to 1.7 and 1.1 too low. No slab in those tests had a U."}, "notes": ["The slab was started in the crystal's magnetic order, and no other was tried at the face.", "The moments are sizes, for each element's outermost atoms, however deep those lie. Each is within a sphere whose radius is about 0.4 of its atom's shortest bond, so a change in that bond at the face changes the value by that alone.", "The cut breaks 14.7 K–Cl (3.19 to 3.48 Å) bonds per nm², for the two new faces together.", "With a U, the d or f electrons at a face may have several states, and no other was sought.", "The slab is bare and stoichiometric. A learned potential (PET-OMat) chose its cut and starting positions, from which r²SCAN+U relaxed it, with its middle held. A reconstruction may have been missed.", "The remaining notes are on the crystal's structure and ground state.", "In our tests on five chlorides and bromides, the gap in r²SCAN with a U was up to 1.5 eV too narrow.", "r²SCAN+U can choose the wrong magnetic order, or give one to a crystal that really has none."], "caution": "Some of these results are doubtful; see the notes after them.", "values": {"surface_energy_J_per_m2": 0.13, "ionisation_energy_eV": 6.49, "electron_affinity_eV": 3.08, "ionisation_energy_hse06_eV": 7.03, "electron_affinity_hse06_eV": 2.56, "gap_at_face_eV": 3.41, "tensile_surface_stress_averaged_over_directions_N_per_m": 0.2, "outer_atoms_move_out_from_slab_middle_A": {"Cl": 0.01, "K": -0.39}, "moment_within_spheres_of_topmost_atoms_μB": {"Ni": 1.67}, "their_moment_within_spheres_in_the_crystal_μB": {"Ni": 1.67}}, "structure": {"cell": {"a": 11.813, "c": 5.988}, "sites": [["K", "6c", 0.3355, 0, 0], ["Ni", "2a", 0, 0, 0.1587], ["Ni", "4b", "1/3", "2/3", 0.3157], ["Cl", "6c", 0.1604, 0, 0.4058], ["Cl", "12d", 0.1737, 0.5056, 0.5677]], "relaxed_in": "r²SCAN+U (U = 2.4 eV on Ni)", "starting_structure": "a measured one from the Crystallography Open Database", "slab": {"atoms": 90, "thickness_A": 17.7, "surface_cell": {"a": 5.99, "b": 20.46, "gamma": 90.0}}}, "ground_state": {"method": "r²SCAN+U", "program": "dft", "energy_above_hull_meV_per_atom": 0, "magnetic_order": "antiferromagnetic"}, "notes_on_the_results": {"notes": ["The face is weakly bound and r²SCAN+U lacks long-range dispersion forces, so its surface energy may be too low.", "The remaining notes are on the crystal's structure and ground state.", "In rougher runs, whose k-points may differ, another magnetic order lies only 2.3 meV per Ni above the one that is given, and has a gap in r²SCAN+U that is about 0.3 eV narrower."]}, "run_times": {"this_property": ["The learned potential PET-OMat, first guess at the structure, which DFT may not use (30 atoms): 11 s on 4 vCPUs (AMD EPYC).", "The learned potential PET-OMat, screening and relaxations of candidate slabs, 4 runs: from 46 s (at most 96 atoms, 1 face) to 4.6 min (at most 96 atoms, 7 faces) on 16 vCPUs, summing to 12 min.", "r²SCAN+U relaxation in a fixed cell, 5 runs (spin-polarised, cell with vacuum): from 42 s (60 atoms, 3 k-points, 4 steps) to 4.9 min (90 atoms, 3 k-points, 4 steps) on 16 vCPUs, summing to 10 min.", "r²SCAN+U relaxation in a fixed cell (150 atoms, 3 k-points, spin-polarised, cell with vacuum, 6 steps): 10 min on 32 vCPUs (Intel Xeon).", "r²SCAN+U single point, 11 runs (spin-polarised): from 35 s (30 atoms, 20 k-points) to 4.3 min (90 atoms, 4 k-points, cell with vacuum) on 16 vCPUs, summing to 17 min.", "r²SCAN+U single point with band energies, 4 runs (spin-polarised): from 25 s (30 atoms, 16 k-points, bands at 1 k-point) to 22 min (150 atoms, 4 k-points, bands at 14 k-points, cell with vacuum) on 16 vCPUs (Intel Xeon), summing to 41 min.", "HSE06 single point (30 atoms, 16 k-points, spin-polarised): 82 s on 32 vCPUs (AMD EPYC).", "HSE06 single point, 2 runs (spin-polarised, cell with vacuum): 5.4 min (30 atoms, 6 k-points) and 8.4 min (60 atoms, 3 k-points) on 16 vCPUs (Intel Xeon).", "Together these used 31 vCPU-hours.", "These runs were for 3 cuts of its faces together."]}}